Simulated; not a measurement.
{"formula": "ZnSiSb2", "space_group": "I-42d", "property": "large polarons", "method": {"name": "r²SCAN+rVV10, by Fröhlich's model and Feynman's solution of it, from the band masses, the Born charges and the vibrations at Γ, with the response to a field in r²SCAN", "program": "dft", "known_error": "In our tests on six simple semiconductors and halides, the electrons' coupling lay within 20% of the value that follows from measurements in five (listed by Devreese, arXiv:cond-mat/0004497) and was half of it in CuCl (whose measured phonon we took from memory), and holes, edges of d or f bands and compounds of Pb, Bi or Po weren't tested."}, "notes": ["Spin–orbit coupling is left out. Where an edge is made of the levels of Sb, other than s levels, it can change that carrier's mass severalfold, and the other values change with the mass.", "Masses are in electron masses, at the polar phonons' energy from each band edge, and α is the Fröhlich coupling. The model leaves out short-range forces, which can trap a carrier whatever its α.", "Here k is in the reciprocal vectors of the cell that is given.", "The remaining notes are on the crystal's structure and ground state.", "Without spin–orbit coupling, a narrow gap in r²SCAN+rVV10 of a compound of Sb, Te, Hg or Tl can be too wide as well as too narrow.", "With spin–orbit coupling a gap in r²SCAN+rVV10 is usually too narrow, so it needn't be nearer the real one than the gap without."], "caution": "Some of these results are doubtful; see the notes after them.", "structure": {"cell": {"a": 6.038, "c": 11.898}, "sites": [["Zn", "4a", 0, 0, 0], ["Si", "4b", 0, 0, 0.5], ["Sb", "8d", 0.2541, 0.25, 0.125]], "relaxed_in": "r²SCAN+rVV10", "starting_structure": "a calculated one from the Alexandria database"}, "values": {"electron_frohlich_coupling": null, "electron_polaron_binding_meV": null, "electron_polaron_mass_m_e": null, "hole_frohlich_coupling": 0.034, "hole_polaron_binding_meV": 0.93, "hole_polaron_mass_m_e": 0.21, "mean_longitudinal_polar_phonon_meV": 27}, "ground_state": {"method": "r²SCAN+rVV10", "program": "dft", "energy_above_hull_meV_per_atom": 40, "magnetic_order": "none"}, "notes_on_the_results": {"notes": ["ε∞ is 14.19 and ε₀ is 14.9, and 1/ε∞ − 1/ε₀, as a mean over directions, is 0.00341. The longitudinal polar modes that screen most lie between 22 and 43 meV.", "Electrons, at the zone-boundary point k = (0.5, 0.5, 0): the conductivity mass is 0.22, and α uses ⟨√m⟩² = 0.22, over 2 bands. Summed over the polar modes, α is 0.04, and with a mean phonon of 27 meV the length √(ħ/2mω) is 25.2 Å. The polaron is bound by 0.99 meV, and its mass is 0.22. With the band's anisotropy, the coupling adds to the polaron's mass, to first order, as α = 0.04 would in a round band. By direction and band, the masses run from about 0.038 to 1.1 or more, so one mass stands for them only roughly. None of these numbers for the electrons counts as a value, since in r²SCAN+rVV10 another valley at a point near k = (0.17, 0, 1), or a flat stretch of the band, lies within 0.05 eV of their edge, and the model leaves that out.", "Holes, at Γ: the conductivity mass is 0.21, and α uses ⟨√m⟩² = 0.19. Summed over the polar modes, α is 0.03, and with a mean phonon of 27 meV the length √(ħ/2mω) is 27.1 Å. The polaron is bound by 0.93 meV, and its mass is 0.21. By direction and band, the masses run from about 0.058 to 0.27 or more, so one mass stands for them only roughly.", "Each band within 0.12 eV of an edge is calculated out to 0.4 Å⁻¹ from it, and interpolated smoothly between the calculated directions. The conductivity mass is from the carriers' mean squared speed in those bands, by Boltzmann's weights. Their kT is set to two fifths of the phonons' energy, so that a parabolic band's current would be carried at that energy.", "For the coupling and the range of masses, a band is taken as a parabola in each direction, which understates α and the polaron's mass where it flattens further out. Where it doesn't reach the phonons' energy, the parabola is fitted where it comes nearest to that, and is rough. In the coupling, a split-off band counts by its Boltzmann factor at 300 K, or is left out if it's over 0.04 eV away and flat in some direction. A polaron's mass is the conductivity mass times the factor that Feynman's whole solution gives for the ellipsoid that best fits its band.", "With so narrow a calculated gap, ε∞ and a light band's mass can be far off, and the polarons' values with them."]}, "run_times": {"this_property": ["r²SCAN+rVV10 finite-difference Γ-point phonons with their ground state (8 atoms, 5×5×5 k-mesh): 45 s on 16 vCPUs (AMD EPYC).", "r²SCAN DFPT permittivity and Born charges with their ground state (8 atoms, 5×5×5 k-mesh, 9×9×9 k-mesh for the density and further k-points of its own for the field's response): 1.9 min on 16 vCPUs (AMD EPYC).", "r²SCAN+rVV10 single point with band energies, 5 runs (8 atoms, 5×5×5 k-mesh): from 12 s (bands at 25 k-points) to 21 s (bands at 42 k-points) on 4 vCPUs (AMD EPYC), summing to 79 s.", "Together these used 48 vCPU-minutes."]}}